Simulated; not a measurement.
{"reaction": "Ta(NEt)Me3 → Ta(NEt)Me2 + Me", "what": "Loss of Me from (ethylimido)trimethyltantalum as a radical, in the gas", "ligands": {"NEt": "ethylimido", "Me": "methyl"}, "about": "Each species is calculated as one uncharged molecule in vacuum, in its lowest form found, whatever its form in a real solid, liquid or vapour. Molecules are chosen to fill series, and some have never been made.", "series": ["Loss of X from Ta(NEt)X3 as a radical, in the gas", "Loss of Me from TaMe3Z (Z doubly bound) as a radical, in the gas"], "method": {"program": "The DFT code, in Gaussian basis sets, with all electrons and scalar relativity (X2C).", "structures": "Shapes, conformers and spins were searched with the learned potential OrbMol-v2. The lowest few of each spin were then relaxed in PBE0-D3(BJ), which also gave the harmonic vibrations. That used x2c-TZVPPall on C and H, and the energies' basis on other atoms.", "energies": "Single points on those structures, each with a search for lower electronic states, in x2c-TZVPPall (quadruple zeta from K on) with added diffuse functions, and with no counterpoise correction. Open shells are unrestricted, and so is a singlet where that lowers it. Each species has the spin that is lowest in ωB97M-V, which is the main method. ωB97M(2) is a double hybrid. Its second-order term can fail badly for a partly filled d shell, above all in the first row.", "CCSD(T)": "On restricted Hartree–Fock orbitals, in x2c-TZVPPall, plus MP2's change on going to x2c-QZVPPall with added diffuse functions. Hf to Hg instead have cc-pwCVTZ-PP and cc-pwCVQZ-PP, with core potentials. The valence is correlated, with any shells just under it, and the rest is frozen. It isn't extrapolated to a complete basis.", "thermal_terms": "An ideal gas at 1 bar, of rigid rotors with PBE0-D3(BJ)'s unscaled harmonic vibrations. The entropy of modes under about 100 cm⁻¹ is damped by Grimme's formula. Only one conformer counts, so entropies and free energies of floppy molecules are rough. All the methods share these terms, and the spin–orbit shift.", "charges_and_bond_orders": "Intrinsic charges and spin populations come from the DFT code's own form of intrinsic atomic orbitals, and bond orders are Wiberg–Mayer indices in similar orbitals.", "spin_orbit_coupling": "Its shift is that of self-consistent two-component PBE0, in a triple-zeta basis with spin–orbit core potentials on heavy atoms. A light degenerate radical has its first-order lowering instead, and a free F, Cl or Br atom has its hydride's shift plus that lowering (an atom's from the DFT code's built-in PBE atom)."}, "check_against_measurements": "On 30 measured transition metals' bond enthalpies (nearly all to F, Cl or methyl, and none of them to Zr or Hf), ωB97M-V is off by a mean of 18 kJ/mol (4.8%), and passes the marks that were set beforehand. Its changes between like molecules are 23% off, and 47 of the 49 clear ones have the right sign. The other methods' mean errors are PBE0-D3(BJ) 3.7%, r²SCAN-D4 6.2%, ωB97M(2) 5.3%, CCSD(T) 3.8% on 25. CCSD(T)'s leaves out 1 case with a free Cu atom or opposed spins, withheld by a rule made after this check showed that such values can be far off.", "check_of_the_search": "Of 139 random reactions that were searched again, with 2.5 times the effort and other random starts, 0 of 263 species and 2 of 32 saddles came out over 4 kJ/mol lower. The largest fall in a barrier was 41 kJ/mol (13%). The reaction enthalpies moved by a mean of 0.1 kJ/mol (0.04%). That leaves out 1 whose repeat hadn't ended.", "products_less_reactants": {"enthalpy_at_298_K_kJ_per_mol": {"ωB97M-V": 341.3, "PBE0-D3(BJ)": 332.6, "r²SCAN-D4": 320.4, "ωB97M(2)": 342.9, "CCSD(T)": 336.4}, "agreement": "The 5 values agree on its sign. They span 22 kJ/mol, or 7% of ωB97M-V's.", "its_parts_kJ_per_mol": {"ωB97M-V electronic energy": 352.8, "spin–orbit shift": -0.6, "PBE0-D3(BJ) zero-point energy": -14.5, "heating to 298 K": 3.6}, "PBE0-D3(BJ)_entropy_at_298_K_J_per_mol_K": 150, "ωB97M-V_Gibbs_energy_at_1_bar_kJ_per_mol": {"298 K": 297, "500 K": 265, "700 K": 234}, "D3(BJ)_dispersion's_part_of_PBE0's_value_kJ_per_mol": 8.8}, "the_broken_bond_in_PBE0-D3(BJ)": {"ligand": "Me", "distances_Å": {"Ta–C": 2.153}, "bond_order": 0.88, "relaxed_force_constant_N_per_m": 216, "ligand's_intrinsic_charge_e": -0.37, "ligand's_Bader_charge_e": -0.52, "electronic_energy_to_part_the_unrelaxed_fragments_kJ_per_mol": 387, "their_relaxation_afterwards_kJ_per_mol": {"the rest": -5, "the ligand": -38}}, "ceilings_on_the_rate": {"method": "A rough ceiling, as no path was searched: the equilibrium constant, times the rate at which the two products would rejoin if every collision of hard spheres 5 Å across did so, and at most kT/h. A barrier to rejoining, a change of spin or the need to line up makes the real rate lower, perhaps by powers of ten. It's the forward rate alone, in the high-pressure limit, so a small molecule at a reactor's pressure can be far slower, and a surface far faster. The rates aren't checked against measurements, and an error of 10 kJ/mol changes one 8-fold at 300 °C. The methods share their entropies, whose error can be tenfold too, and isn't in the spread.", "200 °C": {"log10_of_the_rate_per_s": {"ωB97M-V": -19.7, "PBE0-D3(BJ)": -18.8, "r²SCAN-D4": -17.4, "ωB97M(2)": -19.9, "CCSD(T)": -19.2}, "spread_across_methods_in_powers_of_ten": 2.5, "in_ωB97M-V": {"set_by": "the products' parting", "ΔH_kJ_per_mol": 341, "log10_of_the_prefactor_of_exp(−ΔH/RT)_per_s": 17.9}}, "300 °C": {"log10_of_the_rate_per_s": {"ωB97M-V": -13.1, "PBE0-D3(BJ)": -12.4, "r²SCAN-D4": -11.2, "ωB97M(2)": -13.3, "CCSD(T)": -12.7}, "spread_across_methods_in_powers_of_ten": 2.0, "in_ωB97M-V": {"set_by": "the products' parting", "ΔH_kJ_per_mol": 340, "log10_of_the_prefactor_of_exp(−ΔH/RT)_per_s": 17.8}}, "400 °C": {"log10_of_the_rate_per_s": {"ωB97M-V": -8.5, "PBE0-D3(BJ)": -7.9, "r²SCAN-D4": -6.9, "ωB97M(2)": -8.7, "CCSD(T)": -8.2}, "spread_across_methods_in_powers_of_ten": 1.7, "in_ωB97M-V": {"set_by": "the products' parting", "ΔH_kJ_per_mol": 339, "log10_of_the_prefactor_of_exp(−ΔH/RT)_per_s": 17.8}}}, "species": [{"species": "Ta(NEt)Me3", "name": "(ethylimido)trimethyltantalum", "formula": "C5H14NTa", "spin": "singlet", "starts_relaxed": {"by the learned potential": 32, "by DFT, until clearly higher": 2}, "in_PBE0-D3(BJ)": {"bonds_to_the_centre": [{"ligand": "NEt", "count": 1, "distances_Å": {"Ta–N": 1.752}, "bond_order": 2.17, "relaxed_force_constant_N_per_m": 779, "ligand's_intrinsic_charge_e": -0.33}, {"ligand": "Me", "count": 3, "distances_Å": {"Ta–C": 2.152}, "bond_order": 0.87, "relaxed_force_constant_N_per_m": 217, "ligand's_intrinsic_charge_e": -0.37}], "angles_degrees": {"C–Ta–C": [112], "C–Ta–N": [106, 107]}, "centre's_charge_e": {"intrinsic": 1.44, "Bader": 2.37}, "dipole_moment_D": 0.41, "highest_filled_level_eV": -6.9, "orbital_gap_eV": 6.15, "zero_point_energy_kJ_per_mol": 456.4, "entropy_at_298_K_J_per_mol_K": 490, "strongest_harmonic_infrared_bands_[cm⁻¹,km/mol]": [[553, 105], [1189, 66], [1356, 78], [1380, 194], [3005, 86]], "atoms_Å": "Ta 0.000 0.000 0.000; C 2.508 0.146 -3.100; C 1.928 1.226 -2.201; N 1.062 0.695 -1.208; H 3.085 -0.571 -2.514; H 3.166 0.583 -3.855; H 1.710 -0.397 -3.610; H 1.381 1.955 -2.811; H 2.743 1.777 -1.717; C -0.926 -1.716 -0.911; H -1.608 -2.195 -0.195; H -1.506 -1.451 -1.801; H -0.188 -2.463 -1.222; C -1.425 1.531 0.507; H -2.143 1.151 1.247; H -1.992 1.871 -0.366; H -0.938 2.413 0.935; C 1.246 -0.541 1.671; H 0.633 -0.967 2.477; H 1.785 0.320 2.079; H 1.998 -1.287 1.393"}}, {"species": "Ta(NEt)Me2", "name": "(ethylimido)dimethyltantalum", "formula": "C4H11NTa", "spin": "doublet", "⟨S²⟩_in_ωB97M-V": 0.754, "starts_relaxed": {"by the learned potential": 32, "by DFT, until clearly higher": 3}, "in_PBE0-D3(BJ)": {"bonds_to_the_centre": [{"ligand": "NEt", "count": 1, "distances_Å": {"Ta–N": 1.749}, "bond_order": 2.22, "relaxed_force_constant_N_per_m": 778, "ligand's_intrinsic_charge_e": -0.32}, {"ligand": "Me", "count": 2, "distances_Å": {"Ta–C": 2.145}, "bond_order": 0.87, "relaxed_force_constant_N_per_m": 203, "ligand's_intrinsic_charge_e": -0.38}], "angles_degrees": {"C–Ta–C": [120], "C–Ta–N": [109]}, "centre's_charge_e": {"intrinsic": 1.09, "Bader": 1.88}, "centre's_intrinsic_spin_population": 1.07, "dipole_moment_D": 0.68, "highest_filled_level_eV": -5.15, "orbital_gap_eV": 3.6, "zero_point_energy_kJ_per_mol": 363.6, "entropy_at_298_K_J_per_mol_K": 445, "strongest_harmonic_infrared_bands_[cm⁻¹,km/mol]": [[1356, 76], [1376, 193], [3008, 62], [3050, 49], [3129, 58]], "atoms_Å": "Ta 0.000 0.000 0.000; C 2.273 2.973 1.427; C 2.581 1.732 0.604; N 1.411 0.996 0.277; H 1.601 3.636 0.880; H 1.788 2.698 2.365; H 3.189 3.521 1.657; H 3.273 1.086 1.157; H 3.098 2.021 -0.319; C -1.094 -0.182 1.836; H -1.649 -1.128 1.871; H -1.842 0.630 1.796; H -0.544 -0.069 2.771; C 0.599 -1.769 -1.054; H 1.634 -2.094 -0.955; H -0.057 -2.615 -0.811; H 0.431 -1.527 -2.119"}}, {"species": "Me", "name": "methyl radical", "formula": "CH3", "smiles": "[CH3]", "spin": "doublet", "⟨S²⟩_in_ωB97M-V": 0.753}], "run_times": ["search over shapes, conformers and spins, with the learned potential OrbMol-v2, 3 runs (4 to 21 atoms): 14 to 142 s each on 4 vCPUs (AMD EPYC).", "PBE0-D3(BJ) relaxations and vibrations, in the DFT code, 2 runs (17 to 21 atoms): 429 to 780 s each on 8 vCPUs (AMD EPYC).", "single points in four functionals, with PBE0's charges and bond orders, in the DFT code, 2 runs (17 to 21 atoms): 186 to 294 s each on 8 vCPUs (AMD EPYC, Intel Xeon).", "PBE0-D3(BJ) relaxations and vibrations, in the DFT code (4 atoms): 14 s on 4 vCPUs (Intel Xeon).", "single points in four functionals, with PBE0's charges and bond orders, in the DFT code (4 atoms): 15 s on 4 vCPUs (AMD EPYC).", "PBE0 single points without and with spin–orbit coupling, in the DFT code, 2 runs (17 to 21 atoms): 14 to 70 s each on 8 vCPUs (AMD EPYC).", "CCSD(T) in a triple-zeta basis, and MP2 in a quadruple-zeta one, in the DFT code, 2 runs (17 to 21 atoms): 368 to 1,222 s each on 32 vCPUs (AMD EPYC).", "CCSD(T) in a triple-zeta basis, and MP2 in a quadruple-zeta one, in the DFT code, in which at least one calculation stopped for want of memory (17 atoms): 182 s on 16 vCPUs (AMD EPYC).", "PBE0 single points without and with spin–orbit coupling, in the DFT code (4 atoms): 3 s on 4 vCPUs (AMD EPYC).", "CCSD(T) in a triple-zeta basis, and MP2 in a quadruple-zeta one, in the DFT code (4 atoms): 4 s on 4 vCPUs (AMD EPYC).", "PBE0-D3(BJ) single points of the two unrelaxed fragments, in the DFT code (17 atoms): 18 s on 8 vCPUs (AMD EPYC)."]}